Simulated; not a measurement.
{"formula": "Zr6AgSb2", "space_group": "P-62m", "property": "orbital make-up of the electronic states", "method": {"name": "r²SCAN, with Löwdin's projections of the states", "program": "our DFT code", "known_error": "In our tests on 61 crystals, our DFT code and VASP agreed within 0.05 eV on a centre and 1 point on a share nine times in ten, but another choice of orbitals often changes a share by 10 to 60% of itself, and typically moves a centre by 0.1 eV, or by 0.3 for an early metal's d and 0.7 for a metal's p."}, "notes": ["Our DFT code projects the states on free atoms' orbitals, made orthogonal by Löwdin's method, and our own script averages over energy, so counts and shares are approximate.", "A shell's centre is the mean energy of the middle 80% of its filled states, over all its element's atoms, and its marks are the means around their 10% and 90% points. Its count includes its share of the bonds, so a formally empty shell has one too.", "Energies are from the Fermi level, and states are counted down to −12 eV, or −17 for Zr 4d, Sb 5s and Sb 5p. A shell may have gaps between its marks, so its centre is a mean and needn't be a level. Weight in a distant band can pull a mark far out, and the centre too.", "Densities of states are of both spins, and are converged to about 5%, except beside narrow peaks and in dips. Those at the Fermi level are averaged over about 0.1 eV, so beside a steep edge they take in its tail.", "The rest of the states lies in shells that aren't named, such as most elements' outer s, or in no orbital, as between the atoms. Most metals' empty p shells aren't projected on, so their neighbours' counts and shares take in part of that weight.", "These states are calculated without spin–orbit coupling, which would split Sb 5p."], "structure": {"cell": {"a": 7.82, "c": 3.798}, "sites": [["Zr", "3f", 0.4073, 0, 0], ["Zr", "3g", 0.7458, 0, 0.5], ["Ag", "1a", 0, 0, 0], ["Sb", "2d", "1/3", "2/3", 0.5]], "relaxed_in": "r²SCAN", "starting_structure": "a calculated one from the Alexandria database"}, "values": {"filled_shells": {"Zr 4d": {"electrons_per_atom": 3.1, "centre_eV": -1.54, "lower_mark_eV": -4.7, "upper_mark_eV": -0.3}, "Ag 4d": {"electrons_per_atom": 9.5, "centre_eV": -5.86, "lower_mark_eV": -6.1, "upper_mark_eV": -5.5}, "Sb 5s": {"electrons_per_atom": 1.5, "centre_eV": -10.19, "lower_mark_eV": -10.8, "upper_mark_eV": -8.2}, "Sb 5p": {"electrons_per_atom": 3.6, "centre_eV": -3.59, "lower_mark_eV": -4.9, "upper_mark_eV": -1.6}}, "states_at_the_fermi_level_per_eV_per_atom": 0.75, "mean_states_per_eV_per_atom_in_ranges_from_the_fermi_level": {"−1.5 to 0 eV": 1.06, "−0.3 to 0 eV": 0.84, "0 to 0.3 eV": 0.63, "0 to 1.5 eV": 0.8}, "shares_at_the_fermi_level_percent": {"Zr 4d": 87, "Sb 5p": 3, "Ag 4d": 2, "the rest": 9}, "states_at_the_fermi_level_per_eV_per_atom_of_its_element": {"Zr 4d": 0.98, "Ag 4d": 0.13, "Sb 5s": 0.007, "Sb 5p": 0.09}}, "ground_state": {"method": "r²SCAN", "program": "our DFT code", "energy_above_hull_meV_per_atom": 36, "magnetic_order": "none"}, "notes_on_the_results": {"notes": ["Within 1.5 eV of the Fermi level the density of states, per eV and atom and averaged over about 0.1 eV, is highest (1.43) at −0.90 eV. It stays above half of that from −1.28 to +0.03 eV. Within 1.5 eV of the Fermi level it is lowest (0.39) at +0.50 eV."]}, "run_times": {"this_property": ["Our DFT code, r²SCAN single point with density of states (9 atoms, 324 k-points, 1,700-point k-mesh for the density of states): 24 s on 16 vCPUs (AMD EPYC)."]}}